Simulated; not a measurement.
{"formula": "Y4InN2S", "space_group": "P-6m2", "property": "Bader charges", "method": {"name": "r²SCAN, with Bader's analysis of the density", "program": "our DFT code", "known_error": "In our tests on over 100 crystals, our DFT code's and VASP's mean charges of an element differed by 0.01 e in the median, and by about 0.3 e at most, in perchlorates, where our DFT code's match a calculation with all the electrons."}, "notes": ["Sites are numbered by element in the order of the structure's list, and are given only where an element's atoms differ by 0.05 e or more.", "A Bader charge is not an oxidation state: in a salt it's usually smaller, and in an alloy it also counts how the atoms share the space.", "Our own script averages the atoms' charges, and gives any maximum of the density on a bond between two like atoms of a non-metal or metalloid to those atoms.", "Electrons between the atoms, as in an electride, count as an atom's unless the density has a maximum there."], "values": {"mean_charges_e": {"Y": 1.73, "In": -1.31, "N": -2.06, "S": -1.5}, "charges_of_unlike_sites_e": {"Y1": 1.82, "Y2": 1.64}, "mean_basin_volumes_Å3": {"Y": 15.2, "In": 36.7, "N": 17.0, "S": 25.2}}, "structure": {"cell": {"a": 3.579, "c": 14.119}, "sites": [["Y", "2g", 0, 0, 0.3669], ["Y", "2h", "1/3", "2/3", 0.1805], ["In", "1a", 0, 0, 0], ["N", "2i", "2/3", "1/3", 0.2765], ["S", "1d", "1/3", "2/3", 0.5]], "relaxed_in": "r²SCAN", "starting_structure": "a calculated one from the Open Quantum Materials Database"}, "ground_state": {"method": "r²SCAN", "program": "our DFT code", "energy_above_hull_meV_per_atom": 63, "magnetic_order": "none"}, "run_times": {"this_property": ["Our DFT code, r²SCAN single point with Bader charges (8 atoms, 784 k-points): 19 s on 4 vCPUs (AMD EPYC)."]}}